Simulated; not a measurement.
{"formula": "Au2Zn4Sn", "space_group": "P4_2/mnm", "property": "Mössbauer parameters", "of": {"nucleus": "119Sn"}, "method": {"name": "r²SCAN", "program": "dft", "known_error": "In our tests its isomer shifts missed 27 measured ones by 0.12 mm/s on average, and its splittings were typically a quarter off, and too large for tin(II)."}, "notes": ["The parameters are for atoms at rest. Velocities are for the γ ray of 23.87 keV. The splitting has the sign of eQVzz, for the excited level's tabulated quadrupole moment Q of −132 mb (Stone, IAEA, INDC(NDS)-0833, 2021).", "The isomer shift is against CaSnO₃ or SnO₂, from the density at the nucleus by a straight line that is fitted to the measured shifts of 27 sites. How well it ranks similar crystals hasn't been tested.", "Spin–orbit coupling is left out, which can move the gradients at and beside Au and Sn. In our tests it moved some heavy elements' by next to nothing, and Bi's in Bi₂Se₃ by over half."], "caution": "The crystal's structure or ground state is in some doubt; see the notes after the results.", "structure": {"cell": {"a": 8.646, "c": 3.351}, "sites": [["Au", "4f", 0.2949, 0.2949, 0], ["Zn", "8i", 0.1629, 0.5669, 0], ["Sn", "2a", 0, 0, 0]], "relaxed_in": "r²SCAN", "starting_structure": "a calculated one from the Alexandria database"}, "values": {"sites": {"Sn": {"isomer_shift_mm_per_s": 2.97, "quadrupole_splitting_mm_per_s": -0.91, "Vzz_1e21_V_per_m2": 10.4, "asymmetry": 0.57, "Vzz_axis": "at right angles to c"}}}, "ground_state": {"method": "r²SCAN", "program": "dft", "energy_above_hull_meV_per_atom": 99, "magnetic_order": "none"}, "notes_on_the_results": {"notes": ["By Löwdin's projections, Sn's valence shell holds 1.85 s and 2.89 p electrons, of which the p orbital along the axis of Vzz holds 0.96 electrons, and the two across it 0.97 each on average. These counts move charge from anions to cations, so they compare only between sites with like neighbours, and to about 0.03 electron. In our tests an imbalance of under 0.2 electron followed the gradient poorly. In a few test crystals an s electron was worth about +3.6 mm/s of shift, and a p electron −0.4.", "The remaining notes are on the crystal's structure and ground state.", "Started from a learned potential's guess instead, DFT relaxes the crystal into another form, with space group P4_2/mnm and 17.73 Å³ per atom, which is 15 meV per atom lower, and which the energy above the hull doesn't count."]}, "run_times": {"this_property": ["r²SCAN single point with electric field gradients (14 atoms, 792 k-points): 19 s on 16 vCPUs (Intel Xeon).", "r²SCAN single point with electric field gradients (14 atoms, 320 k-points): 17 s on 4 vCPUs (AMD EPYC).", "r²SCAN single point (14 atoms, 320 k-points): 23 s on 4 vCPUs (AMD EPYC).", "Together these used 7.7 vCPU-minutes."]}}